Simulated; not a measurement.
{"property": "adsorption energy", "adsorbate": "TiCl4", "adsorbate_name": "titanium tetrachloride", "adsorbate_formula": "Cl4Ti", "surface": "bare anatase TiO₂(001)", "series": ["Adsorption of the compounds MCl4 on bare anatase TiO₂(001), changing the central atom M", "Adsorption of TiCl4 on bare TiO₂ and SrTiO₃, changing the form and face", "Adsorption of TiCl4 on anatase TiO₂(001), changing how the surface is ended"], "definition": "The energy of the slab with one adsorbate, less those of the relaxed clean slab and the free adsorbate, so that a negative one means binding. It has no zero-point, thermal or spin–orbit term.", "method": "Plane-wave PAW DFT, with a dipole correction and Gaussian smearing of 0.01 eV, extrapolated to none. r²SCAN+rVV10 relaxed the slabs at a cutoff of 570 eV with a shifted 2×2 mesh. rev-vdW-DF2, RPBE-D3, HSE06-D3 and ωB97M-V are self-consistent single points on those structures, at 510 eV (570 for ωB97M-V). D3 is the dftd3 library's, with zero damping for RPBE and Becke–Johnson damping for HSE06. The free adsorbate is in a box, at Γ. The DFT code's cutoffs are the middle of a smooth edge, and its single points have its search for lower electronic states. The slab's runs have no spin, and that with the adsorbate was tested for a magnetic state.", "slab": "The slab was cut from the bulk crystal, with 4 trilayers, of which the lowest 2 are held. Its back is bare and relaxed. Its cell has 72 O and 36 Ti, and one adsorbate on one side, which is 0.78 per nm².", "search": "The learned potential PET-MAD with D3 and another learned potential proposed poses from 208 starts and 48 further moves. DFT took a few steps in 10 trials, and went on to relax 3. The search was for the whole molecule, and didn't look for its reactions, whose products may lie much lower. Starts were put in contact, so a barrier may lie between the gas and a structure here.", "known_errors": "Against 25 measured energies of small molecules on bare MgO, TiO₂ and ZnO, r²SCAN+rVV10 passed our check. It missed them by 0.12 eV on average (20% of their mean), always binding too strongly, and changes between like cases by 0.08 eV (23%). The other methods' errors in the energies were 9% in rev-vdW-DF2, 17% in RPBE-D3, 24% in HSE06-D3 and 19% in ωB97M-V. None of those adsorbates had Cl or Ti, so this case counts as unchecked. In 76 adsorptions of molecules on silicon and, less often, its oxide and nitride, mostly weak ones, the mean differences from our values corrected to CCSD(T) were 8% (0.05 eV) for r²SCAN+rVV10, 10% for rev-vdW-DF2, 12% for ωB97M-V, 15% for RPBE-D3 and 17% for HSE06-D3. In 70 random cases, two searches that were at least as thorough as this one differed by over 0.05 eV in five (by up to 1.2 eV, or about 50%), and in a sixth only one of them found a minimum with the molecule whole. So a lower structure is missed in a few per cent or more. In 25 cases, 1.3 to 2 times the area moved the energy by 0.02 eV on average (1%), and 0.19 at most. In 27 cases on nine crystalline faces, a slab half as thick again moved it by 0.01 eV on average (1%) and 0.08 at most, but on rutile TiO₂(110) the thickness moved it by up to 0.3 eV (12%).", "notes": ["This slab is the plain cut, which leaves out any reconstruction of the real clean face. An adsorbate can open its strained Ti–O–Ti bridges.", "The energies here count from a higher, metastable form."], "doubts": ["Some of these results are doubtful; see the notes after them."], "adsorption_energy_eV": {"r²SCAN+rVV10": -3.55, "rev-vdW-DF2": -2.94, "RPBE-D3": -2.51, "HSE06-D3": -3.92, "ωB97M-V": -3.47}, "agreement": "The 5 functionals agree on the sign. They span 1.41 eV, or 40% of r²SCAN+rVV10's value.", "lower_product_from_another_start": {"about": "So in r²SCAN+rVV10 the whole adsorbate is at best metastable. The barrier to this wasn't calculated and may be high, and other products may lie lower.", "binding": "It is split into Cl2Ti (bonded to the surface's O) and 2 × Cl (bonded to the surface's Ti). Within the adsorbate 2 Ti–Cl bonds opened. Within the slab 2 Ti–O bonds opened.", "energy_from_the_same_zero_eV": {"r²SCAN+rVV10": -3.98, "rev-vdW-DF2": -3.45, "RPBE-D3": -3.33, "HSE06-D3": -4.49, "ωB97M-V": -3.99}}, "in_r²SCAN+rVV10": {"geometry": {"about": "A bond here is a distance within 0.4 Å of the sum of two covalent radii, or 0.3 Å with H.", "binding": "Its Ti is bonded to 2 O of the surface; 3 of its Cl are each bonded to 1 Ti of the surface. Within the slab 1 Ti–O bond opened.", "bonds_to_the_surface": {"adsorbate Ti (which had bonds to 4 Cl) to surface O (which had bonds to 2 Ti)": {"ang": [1.82, 1.89], "bond_index_ICOBI": [0.99, 0.82]}, "adsorbate Cl (which had bonds to 1 Ti) to surface Ti (which had bonds to 5 O)": {"ang": [2.29, 2.39, 2.5], "bond_index_ICOBI": [0.74, 0.59, 0.42]}}, "height_of_its_lowest_Ti_over_the_outermost_O_ang": 1.49, "its_most_changed_bonds_free_and_adsorbed_ang": {"Ti–Cl": [[2.172, 2.673], [2.172, 2.524], [2.172, 2.376], [2.172, 2.254]]}, "largest_move_in_the_slab_but_for_H_ang": {"O": 1.55}, "shortest_distance_to_its_periodic_images_ang": 7.45}, "parts_of_the_energy_eV": {"straining_the_slab": 3.52, "straining_the_adsorbate": 3.99, "joining_the_two_in_those_shapes": -11.06}, "rVV10's_term_within_the_whole_eV": -0.49, "bader_charges_e": {"net_on_the_adsorbate's_atoms": -0.13, "at_its_closest_bonds_before_and_after": {"adsorbate Ti (which had bonds to 4 Cl)": [2.03, 2.19], "surface O (which had bonds to 2 Ti)": [-1.1, -1.07], "adsorbate Cl (which had bonds to 1 Ti)": [-0.51, -0.59], "surface Ti (which had bonds to 5 O)": [2.29, 2.26]}}, "dipole_of_the_free_adsorbate_debye": 0.0, "shift_of_the_vacuum_level_on_adsorption_eV": 1.23, "vibrations": {"about": "Harmonic and unscaled. The slab is fixed but for atoms bonded to the adsorbate (unless 6.5 or more times as heavy as their partner), so some modes are partly the slab's. The zero-point change is with all of it fixed. The adsorbed list has only modes with over 12% of their kinetic energy on the adsorbate, so it may lack the Ti–O stretching against the surface, in which mostly the slab's lighter atom moves. Modes against the surface are rough, and those under 100 cm⁻¹ aren't listed.", "free_per_cm": [505, 502, 502, 384, 133, 133, 133, 113, 113], "adsorbed_per_cm": [559, 463, 420, 408, 401, 364, 351, 342, 322, 296, 274, 256, 233, 224, 220, 209, 161, 153, 145, 125, 104], "change_of_zero_point_energy_on_adsorption_eV": 0.04}, "other_relaxed_structures": [{"binding": "Its Ti is bonded to 3 O of the surface; 4 of its Cl are each bonded to 1 Ti of the surface.", "closest_bonds": ["adsorbate Ti (which had bonds to 4 Cl) to surface O (which had bonds to 2 Ti), 1.79 Å", "adsorbate Ti (which had bonds to 4 Cl) to surface O (which had bonds to 2 Ti), 1.80 Å"], "energy_from_the_same_zero_eV": -3.46}], "structure": {"about": "In Å, from the slab's nearest atom, with z along the outward normal.", "cell_ang": [[11.325, 0.0, 0.0], [0.0, 11.325, 0.0], [0.0, 0.0, 29.0]], "adsorbate": ["Ti -1.44 -0.87 0.69", "Cl -1.08 -0.88 2.91", "Cl -2.84 -2.94 1.03", "Cl 0.53 -2.67 0.73", "Cl -2.92 0.94 1.15"], "nearest_atoms_of_the_slab": ["O 0.00 0.00 0.00", "O -2.53 -0.87 -0.86", "Ti 0.67 -3.57 -1.37", "Ti -3.09 -3.41 -1.30", "Ti -3.11 0.85 -1.35", "O -3.23 2.72 -0.98", "O -3.12 -5.10 -0.98", "O 0.68 -5.23 -0.86", "O -1.18 -3.19 -1.76", "O 2.49 -3.11 -1.76", "O -1.25 1.18 -1.92", "Ti 0.58 1.06 -1.34", "O -4.94 -3.05 -1.73", "O -4.98 0.66 -1.75"]}}, "orbital_levels_from_the_vacuum_eV": {"about": "A thin slab's edges differ from a thick crystal's, and may be those of either face. An empty level within 1.2 eV of the vacuum is left out.", "r²SCAN+rVV10": {"clean_slab_over_the_whole_zone": {"highest_filled": -6.82, "lowest_empty": -4.43}, "free_adsorbate": {"highest_filled": -8.6, "lowest_empty": -4.53}, "clean_slab_on_the_mesh": {"highest_filled": -6.86, "lowest_empty": -4.22}, "with_the_adsorbate_on_the_mesh": {"highest_filled": -7.83, "lowest_empty": -5.47, "shares_of_those_on_the_adsorbate": [0.89, 0.0]}}, "HSE06": {"clean_slab_over_the_whole_zone": {"highest_filled": -7.5, "lowest_empty": -3.97}, "free_adsorbate": {"highest_filled": -9.23, "lowest_empty": -4.11}, "clean_slab_on_the_mesh": {"highest_filled": -7.55, "lowest_empty": -3.75}, "with_the_adsorbate_on_the_mesh": {"highest_filled": -8.41, "lowest_empty": -5.07, "shares_of_those_on_the_adsorbate": [0.91, 0.0]}}}, "notes_on_the_results": {"doubts": ["It counts as whole, but has 1 Ti–Cl bond stretched by over 18%, and so has gone part of the way to a reaction."]}, "runs_below": "They are those on the slab with its adsorbate, and any that ran out of memory. The references' had like inputs, and are left out with their warnings. The first steps were stopped after six on purpose, which the DFT code can call a failure.", "run_times": ["relaxations with a learned potential, and not DFT (113 atoms): 24 s on one shared H100.", "search for poses with the learned potential PET-MAD-S 1.6.0 and D3 (113 atoms): 1,300 s on 16 vCPUs (Intel Xeon).", "r²SCAN+rVV10 first steps from several poses in the DFT code, 3 runs (113 atoms): 482 to 1,103 s each on 8 vCPUs (AMD EPYC, Intel Xeon).", "r²SCAN+rVV10 relaxation, 2 runs (113 atoms): 169 to 264 s each on 8 vCPUs (AMD EPYC).", "r²SCAN+rVV10 forces at displaced structures, for vibrations, in the DFT code (113 atoms): 5,945 s on 8 vCPUs (AMD EPYC).", "r²SCAN+rVV10 single point, 3 runs (113 atoms): 321 to 522 s each on 16 vCPUs (AMD EPYC, Intel Xeon).", "rev-vdW-DF2 and RPBE single points, 2 runs (113 atoms): 101 to 119 s each on 8 vCPUs (AMD EPYC).", "HSE06 single point, 2 runs (113 atoms): 23 to 26 s each on one H200.", "ωB97M-V single point, 2 runs (113 atoms): 73 to 75 s each on one H200."]}